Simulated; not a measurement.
{"formula": "Cs3HgH5", "space_group": "I4/mcm", "property": "refractive index and optical absorption", "method": {"name": "r²SCAN by independent particles, moved to HSE06's gap, without excitons, local fields, phonons or spin–orbit coupling", "program": "dft", "known_error": "In our tests on 54 crystals with direct gaps over 1.2 eV, it missed the refractive index measured below the gap by 3% on average, while Abbe numbers were about a quarter too high, and absorption near the edge was often only half the measured."}, "notes": ["If p, d or f levels of Hg form a band edge, spin–orbit coupling mixes them, which can brighten a weak or forbidden transition, though not one that parity forbids.", "The onsets share the error of HSE06's gap. In our tests on 150 semiconductors to which it gave 1 to 4 eV, HSE06 missed the measured gap by 0.3 eV on average, and was up to about 1 eV too narrow in ionic ones.", "Coordinates of k are in the reciprocal axes of the conventional cell.", "The remaining notes are on the crystal's structure and ground state.", "The gap in r²SCAN is typically 20 to 30% too narrow, by our tests."], "values": {"refractive_index_at_long_wavelengths": 1.8, "electronic_permittivity": 3.25, "refractive_index_at_589_nm": 1.86, "refractive_index_at_589_nm_by_polarisation": {"across c": 1.85, "along c": 1.88}, "birefringence_at_long_wavelengths": 0.026, "birefringence_at_589_nm": 0.031, "abbe_number": 19, "onset_of_direct_absorption_at_1_per_μm_eV": 3.89, "onset_above_band_gap_eV": 0.19, "onset_of_direct_absorption_at_10_per_μm_eV": 4.73, "direct_absorption_at_589_nm_per_μm": 0, "efficiency_of_an_ideal_solar_cell_0.5_μm_thick_by_direct_absorption_percent": 0.2}, "structure": {"cell": {"a": 8.395, "c": 12.651}, "sites": [["Cs", "4a", 0, 0, 0.25], ["Cs", "8h", 0.1804, 0.6804, 0], ["Hg", "4b", 0, 0.5, 0.25], ["H", "4c", 0, 0, 0], ["H", "16l", 0.1219, 0.6219, 0.3351]], "relaxed_in": "r²SCAN", "starting_structure": "a calculated one from the Alexandria database"}, "ground_state": {"method": "r²SCAN", "program": "dft", "energy_above_hull_meV_per_atom": 0, "magnetic_order": "none"}, "notes_on_the_results": {"notes": ["Every transition is moved up by 0.56 eV, which makes the least direct gap 3.74 eV, as in HSE06. The band gap in HSE06 is 3.70 eV, and without phonons nothing is absorbed between the two.", "The transition across r²SCAN's least direct gap, at a point near k = (0.07, 0.07, 0), is weak: its Kane energy 2|p|²/m is 0.10 eV, as a mean over polarisations (0.15 across c and 0.00 along c). The first transition at that point whose mean Kane energy is 1 eV or more lies 0.17 eV higher.", "The polarisations' onsets lie close together: their spread, from where one reaches 1 per μm to where all do, is 0.03 eV.", "Up to 11 eV, the mean ε₂, smoothed by 0.1 eV, has a peak of 5.1 at 5.4 eV."]}, "run_times": {"this_property": ["HSE06 single point with band energies (18 atoms, 16 k-points, bands at 2 k-points): 13 s on 16 vCPUs (AMD EPYC).", "r²SCAN single point with independent-particle optics (18 atoms, 75 k-points, 134 bands, k·p interpolation between the k-points): 86 s on 4 vCPUs (Intel Xeon).", "r²SCAN single point with independent-particle optics (18 atoms, 75 k-points, 1 k-point for the optics, 36 empty bands): 24 s on 4 vCPUs (Intel Xeon).", "Together these used 11 vCPU-minutes."]}}